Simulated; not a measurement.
{"property": "migration barrier of a dopant or an impurity", "host": "Al2O3", "host_structure": "θ-phase", "guest": "He", "defect": "interstitial He", "charge": 0, "unpaired_electrons": 0, "choice_of_charge": "Only this charge was tried. It needn't be the stable one at a given Fermi level.", "definition": "The highest point of the lowest path that was found on which the guest can travel without end in at least one direction, counted from the defect's lowest form (a form is a relaxed local minimum), at a fixed charge and spin. As for diffusion in equilibrium, the path needn't pass through that form, though a guest that starts there has to get out of it first. The guest may take a host atom's site while that atom stays beside it (within 3.3 Å for the lowest form, unless the path has a lower one, and about 4.7 Å on the way, or 0.3 Å more in the larger cell). It leaves out the energy to form the defect, and any trapping at others.", "method": "Plane-wave PAW DFT in our DFT code, on the host's r²SCAN lattice, with the supercell fixed and all atoms free. Forms were relaxed from many starts and joined by climbing-image elastic bands, in r²SCAN at 420 eV, in 100 sites with one mean-value k-point. The search then went on from its low forms and hops in 240 sites with the Γ point. In all it took 84 relaxations and 45 bands in r²SCAN. r²SCAN's barrier is from single points on the deciding structures, at 520 eV with one mean-value k-point. HSE06's adds to each of those the change from r²SCAN to HSE06 in the 100-site cell, where both relaxed the forms and the bands. HSE06 had no search of its own. The barrier has no spin polarisation. Single points at 420 eV, with the searches' k-points, then tested the lowest form and the highest saddle against r²SCAN's triplet and, if that lay under 2.5 eV above, against a start with opposite spins. Warnings about magnetism can come from those. There is no zero-point, thermal, spin–orbit or added dispersion term.", "known_errors": "Against measured barriers of interstitials, r²SCAN missed 13 in covalent semiconductors, mostly silicon, by 0.11 eV on average (at worst 0.75 too low); 5 of H, Li and He in TiO₂, SnO₂ and In₂O₃ by 0.42 eV on average (at worst 1.15 too low); and 10 loosely measured ones, most in nitrides, by 0.43 eV on average (at worst 1.15 too low). HSE06 did about as well. None was of a halogen or in HfO₂, ZrO₂ or Al₂O₃, and a measured barrier can include trapping or be along a harder direction. The search can miss a lower form or path. A second one, with other random starts and twice the effort, moved 3 of 97 barriers by over 0.1 eV. VASP, on the same structures, came within 0.02 eV of 18 r²SCAN barriers of closed-shell defects in hosts with a gap, on average, and 0.11 at worst.", "migration_barrier_eV": {"r2SCAN": 0.86, "HSE06": 0.81}, "r2SCAN_barrier_is_for_travel": "along [0 1 0]", "directions": {"about": "These are r²SCAN's as relaxed, and those by extent count from form A. Directions and planes are in the conventional cell, and stand for their equivalents, which together may span more dimensions than one path does. All but the lowest had a lighter search, and so are upper bounds.", "r2SCAN_barriers_by_extent_of_travel_eV": {"along [0 1 0]": 0.86, "within the (2 0 -1) plane": 2.0, "in all three dimensions": 2.36}}, "path": {"about": "Structures and energies here are r²SCAN's as relaxed, before the final single points, and energies count from form A. A letter stands for all of a form's copies by symmetry, and a hop may be taken either way. Up to five of the lowest forms are listed, with those on the path. Other atoms than those named may lie well off their sites.", "forms": {"A": {"r2SCAN_energy_eV": 0.0, "is": "He between the sites. Nearest to the guest are 2 Al at 1.91 Å and 6 O at 1.93 to 2.20 Å."}, "B": {"r2SCAN_energy_eV": 0.48, "is": "He between the sites. Nearest to the guest are 2 Al at 1.82 Å and 6 O at 2.03 to 2.04 Å."}, "C": {"r2SCAN_energy_eV": 0.66, "is": "He between the sites. Nearest to the guest are 2 Al at 1.82 Å and 6 O at 1.98 to 2.08 Å."}}, "hops": [{"hop": 1, "between": ["A", "A"], "largest_moves": "He by 2.3 Å", "r2SCAN_energies_along_it_eV": [0.0, 0.41, 0.86, 0.64, 0.17, 0.0], "is_the_highest": true}], "a_sequence_of_hops_that_repeats": [1], "at_the_highest_saddle": "Nearest to the guest are 2 O at 1.87 to 1.88 Å and 2 Al at 2.16 to 2.19 Å."}, "r2SCAN_as_relaxed_by_sites_in_the_supercell_eV": {"100": 0.84, "240": 0.86, "100, for the larger cell's form and saddle": 0.84}, "structures": {"about": "The cells are the host's r²SCAN ones. The atoms are those within 4.5 Å of the guest, in Å from it, as r²SCAN relaxed them. The saddle needn't lie beside the lowest form.", "space_group": "C2/m (12)", "conventional_cell_ang": [[11.807, 0.0, 0.0], [0.0, 2.909, 0.0], [-1.365, 0.0, 5.451]], "supercell_ang": [[2.729, 8.728, -10.903], [2.729, -8.728, -10.903], [-13.171, 0.0, 5.451]], "lowest_form": ["He 0.00 0.00 0.00", "Al 1.15 -1.47 0.40", "Al 1.15 1.47 0.40", "O -1.92 0.00 -0.14", "O 0.75 -1.48 -1.32", "O 0.75 1.48 -1.32", "O -0.19 -1.46 1.62", "O -0.19 1.46 1.62", "O 2.08 0.00 0.69", "Al 1.03 0.00 -2.46", "Al -2.07 1.46 1.01", "Al -2.07 -1.46 1.01", "Al -2.17 0.00 -1.86", "Al -0.35 0.00 2.99", "O -0.82 0.00 -3.06", "O -2.19 0.00 2.37", "O -1.73 -2.90 -0.13", "O -1.73 2.90 -0.13", "O 2.87 0.00 -2.13", "O 1.49 0.00 3.32", "O 2.06 -2.93 0.69", "O 2.06 2.93 0.69", "Al 1.02 -2.92 -2.46", "Al 1.02 2.92 -2.46", "O -3.07 -1.47 -2.15", "O -3.07 1.47 -2.15", "Al 3.90 0.00 1.01", "Al -2.11 -2.91 -1.84", "Al -2.11 2.91 -1.84", "Al -0.35 -2.90 2.99", "Al -0.35 2.90 2.99", "O -3.91 -1.48 0.70", "O -3.91 1.48 0.70", "O 1.17 -1.45 -3.82", "O 1.17 1.45 -3.82", "O -0.81 -2.91 -3.08", "O -0.81 2.91 -3.08", "O -2.19 -2.91 2.36", "O -2.19 2.91 2.36", "O -0.67 1.45 4.13", "O -0.67 -1.45 4.13", "O 4.20 -1.46 -0.13", "O 4.20 1.46 -0.13", "Al 3.80 -1.46 -1.84", "Al 3.80 1.46 -1.84"], "highest_saddle": ["He 0.00 0.00 0.00", "O 1.56 -0.83 -0.62", "O -1.56 0.80 0.65", "Al -1.70 0.75 -1.10", "Al 1.70 -0.77 1.14", "O -0.31 0.68 -2.28", "O 0.31 -0.71 2.31", "Al 1.59 0.69 -1.74", "Al -1.59 -0.71 1.77", "O 1.22 2.13 -0.57", "O -1.21 -2.15 0.60", "Al 1.61 2.16 1.14", "Al -1.61 -2.19 -1.11", "O -2.56 -0.75 -1.41", "O 2.56 0.72 1.44", "O -0.28 -2.19 -2.32", "O 0.28 2.16 2.35", "Al -1.60 2.22 1.78", "Al 1.60 -2.24 -1.74", "O 1.70 -0.74 -3.11", "O -1.69 0.72 3.14", "O -2.57 2.22 -1.43", "O 2.57 -2.24 1.46", "Al -0.15 -0.75 -3.69", "O 3.42 0.73 -1.43", "Al 0.15 0.72 3.72", "O -3.42 -0.76 1.46", "O -1.24 3.64 0.61", "O 1.24 -3.67 -0.58", "O 1.68 2.16 -3.07", "Al -1.61 3.64 -1.10", "O -1.68 -2.18 3.10", "Al 1.62 -3.67 1.13", "Al 1.52 3.60 -1.70", "Al -0.15 2.16 -3.69", "Al -1.52 -3.63 1.73", "O -0.31 3.61 -2.33", "Al 0.16 -2.19 3.72", "O 0.31 -3.64 2.36", "O -3.44 2.24 1.49", "O 3.45 -2.26 -1.46", "Al 4.28 -0.76 -1.11", "Al -4.28 0.74 1.14"]}, "warnings_in_any_run_including_those_set_aside": {"cutoff_below_recommended": "The cutoff of 420 eV is below the recommended 700 eV.", "barrier_in_doubt": "The path is highest at an end point, so it has no barrier, to the accuracy of force_tolerance.", "neb_end_point": "The last end point is at least 1.290 eV higher than another geometry on the same side of the energy maximum, so the barrier from this end point is underestimated.", "lost_moment": "An atom or the cell lost its initial magnetic moment."}, "run_times": ["a first look at one charge, with several r²SCAN relaxations side by side, in our DFT code (101 atoms): 101 s on 16 vCPUs (AMD EPYC).", "a stretch of the search, which is many r²SCAN relaxations and elastic bands, in our DFT code, 2 runs (101 to 241 atoms): 709 to 3,139 s each on 16 vCPUs (AMD EPYC).", "r²SCAN single point, in our DFT code, 2 runs (101 atoms): 17 to 18 s each on 16 vCPUs (AMD EPYC).", "r²SCAN single point, at the higher cutoff and on the finer mesh, in our DFT code, 2 runs (241 atoms): 29 to 30 s each on 16 vCPUs (AMD EPYC).", "relaxations in r²SCAN and then in HSE06, in our DFT code (101 atoms): 148 s on 16 vCPUs (AMD EPYC).", "elastic bands in r²SCAN and then in HSE06, with their ends' relaxations, in our DFT code (101 atoms): 351 s on 16 vCPUs (AMD EPYC).", "HSE06 single point, in our DFT code (101 atoms): 91 s on 16 vCPUs (AMD EPYC).", "r²SCAN single points that test a closed shell against spin-polarised states, in our DFT code, 3 runs (101 to 241 atoms): 40 to 89 s each on 16 vCPUs (AMD EPYC)."]}